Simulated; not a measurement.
{"formula": "Ag4Zn5Ga", "space_group": "P4/mmm", "property": "electric field gradients and quadrupole couplings", "method": {"name": "r²SCAN", "program": "dft", "known_error": "In our tests on 74 crystals, 83 quadrupole couplings of various elements lay typically 10% from the measured ones, and within 25% four times in five, though small ones can be far off."}, "notes": ["The gradients are for atoms at rest. Vzz is the tensor's principal value of largest size. A coupling is the size of eQVzz/h, for the isotope's tabulated quadrupole moment Q (Stone, IAEA, INDC(NDS)-0833, 2021). A site's number counts its element's sites in the structure's order."], "caution": "Some of these results are doubtful; see the notes after them.", "structure": {"cell": {"a": 2.872, "c": 19.001}, "sites": [["Ag", "2g", 0, 0, 0.0983], ["Ag", "2g", 0, 0, 0.2965], ["Zn", "1c", 0.5, 0.5, 0], ["Zn", "2h", 0.5, 0.5, 0.1969], ["Zn", "2h", 0.5, 0.5, 0.3984], ["Ga", "1b", 0, 0, 0.5]], "relaxed_in": "r²SCAN", "starting_structure": "a calculated one from the Alexandria database"}, "values": {"sites": {"Ag1": {"Vzz_1e21_V_per_m2": 2.9, "asymmetry": 0.0}, "Ag2": {"Vzz_1e21_V_per_m2": 2.0, "asymmetry": 0.0}, "Zn1": {"Vzz_1e21_V_per_m2": -0.1, "asymmetry": 0.0, "isotope": "67Zn", "quadrupole_coupling_size_MHz": 0.305, "highest_NQR_line_MHz": 0.091}, "Zn2": {"Vzz_1e21_V_per_m2": null}, "Zn3": {"Vzz_1e21_V_per_m2": -1.04, "asymmetry": 0.0, "isotope": "67Zn", "quadrupole_coupling_size_MHz": 3.06, "highest_NQR_line_MHz": 0.918}, "Ga": {"Vzz_1e21_V_per_m2": -1.03, "asymmetry": 0.0, "Vzz_axis": "along c", "isotope": "69Ga", "quadrupole_coupling_size_MHz": 4.25, "highest_NQR_line_MHz": 2.12}}}, "ground_state": {"method": "r²SCAN", "program": "dft", "energy_above_hull_meV_per_atom": 57, "magnetic_order": "none"}, "notes_on_the_results": {"notes": ["In 10²¹ V/m², Vzz comes out as −0.22 (asymmetry 0.00) at Zn2. That isn't given as a value, since it changes much with the k-points.", "At Ga, a coarser mesh of k-points changes the gradient by 19%.", "By Löwdin's projections, Ga's p orbital along the axis of Vzz holds 1.11 electrons, and the two across it 0.82 each on average. These counts move charge from anions to cations, so they compare only between sites with like neighbours, and to about 0.03 electron. In our tests such counts followed large changes of a gradient, but not always those of about 10%.", "At Ag1, Ag2, Zn1 and Zn3, a coarser mesh of k-points may change the gradient by up to a quarter, or by 0.04 × 10²¹ V/m² where it is small."]}, "run_times": {"this_property": ["r²SCAN single point with electric field gradients, 2 runs (10 atoms): 16 s (2,352 k-points) and 17 s (1,296 k-points) on 16 vCPUs (AMD EPYC).", "r²SCAN single point (10 atoms, 576 k-points): 31 s on 4 vCPUs (AMD EPYC).", "Together these used 11 vCPU-minutes."]}}